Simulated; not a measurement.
{"formula": "NaTl", "space_group": "Fd-3m", "property": "orbital make-up of the electronic states", "method": {"name": "r²SCAN, with Löwdin's projections of the states", "program": "our DFT code", "known_error": "In our tests on 61 crystals, our DFT code and VASP agreed within 0.05 eV on a centre and 1 point on a share nine times in ten, but another choice of orbitals often changes a share by 10 to 60% of itself, and typically moves a centre by 0.1 eV, or by 0.3 for an early metal's d and 0.7 for a metal's p."}, "notes": ["Our DFT code projects the states on free atoms' orbitals, made orthogonal by Löwdin's method, and our own script averages over energy, so counts and shares are approximate.", "A shell's centre is the mean energy of the middle 80% of its filled states, over all its element's atoms, and its marks are the means around their 10% and 90% points. Its count includes its share of the bonds, so a formally empty shell has one too.", "Energies are from the Fermi level, and states are counted down to −17 eV. A shell may have gaps between its marks, so its centre is a mean and needn't be a level. Weight in a distant band can pull a mark far out, and the centre too.", "Densities of states are of both spins, and are converged to about 5%, except beside narrow peaks and in dips. Those at the Fermi level are averaged over about 0.1 eV, so beside a steep edge they take in its tail.", "The rest of the states lies in shells that aren't named, such as most elements' outer s, or in no orbital, as between the atoms. Most metals' empty p shells aren't projected on, so their neighbours' counts and shares take in part of that weight.", "These states are calculated without spin–orbit coupling, which would split Tl 6p."], "caution": "The crystal's structure or ground state is in some doubt; see the notes after the results.", "values": {"filled_shells": {"Tl 6s": {"electrons_per_atom": 1.5, "centre_eV": -6.71, "lower_mark_eV": -8.6, "upper_mark_eV": -3.7}, "Tl 6p": {"electrons_per_atom": 2.2, "centre_eV": -2.35, "lower_mark_eV": -6.9, "upper_mark_eV": -0.6}}, "states_at_the_fermi_level_per_eV_per_atom": 0.26, "mean_states_per_eV_per_atom_in_ranges_from_the_fermi_level": {"−1.5 to 0 eV": 0.3, "−0.3 to 0 eV": 0.18, "0 to 0.3 eV": 0.32, "0 to 1.5 eV": 0.41}, "shares_at_the_fermi_level_percent": {"Tl 6p": 73, "Tl 6s": 14, "the rest": 13}, "states_at_the_fermi_level_per_eV_per_atom_of_its_element": {"Tl 6s": 0.073, "Tl 6p": 0.38}}, "structure": {"origin_choice": 2, "cell": {"a": 7.489}, "sites": [["Na", "8a", 0.125, 0.125, 0.125], ["Tl", "8b", 0.375, 0.375, 0.375]], "relaxed_in": "r²SCAN", "starting_structure": "a measured one from the Crystallography Open Database"}, "ground_state": {"method": "r²SCAN", "program": "our DFT code", "energy_above_hull_meV_per_atom": 0, "magnetic_order": "none"}, "notes_on_the_results": {"notes": ["Within 1.5 eV of the Fermi level the density of states, per eV and atom and averaged over about 0.1 eV, is highest (0.65) at +0.50 eV. It stays above half of that from +0.18 to +1.03 eV. Within 1.5 eV of the Fermi level it is lowest (0.17) at −0.20 eV.", "The remaining notes are on the crystal's structure and ground state.", "Only estimates put some other structures of this formula higher, so one may still be lower. They rest partly on a stored DFT result in VASP's r²SCAN, shifted by a fit to the scale of our DFT code's r²SCAN, and partly on structures that a learned potential relaxed, and DFT didn't.", "Spin–orbit coupling takes the ground state's density of states at the Fermi level from 0.26 to 0.18 per eV per atom."]}, "run_times": {"this_property": ["Our DFT code, r²SCAN single point with density of states (4 atoms, 8×8×8 k-mesh, 15×15×15 k-mesh for the density of states): 6 s on 4 vCPUs (AMD EPYC)."]}}